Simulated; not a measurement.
{"formula": "In2TiO5", "space_group": "Pnma", "property": "point defect", "of": {"defect": "interstitial Ti"}, "method": {"name": "DD-RSH-CAM supercell at one k-point, with the atoms held where r²SCAN left them after a search in PBEsol, and corrected for its size", "program": "Our DFT code for the hybrid's energies, with VASP 6.6.1 for the search and the defect's orbitals, our DFT code for the band gap and the permittivities, and pydefect 0.10.1 for the correction", "known_error": "This sort of defect wasn't checked systematically, but donors' levels deeper than 0.1 eV were 0.4 eV from measured ones on average, and anion vacancies' 0.2 eV. Those checks against measurement, and any on this hybrid's levels in the notes, took its energies from VASP, and weren't repeated with our DFT code's, which are used here."}, "notes": ["Charges from +4 to +2 were calculated, in a supercell of 128 atoms whose images lie 10.1 Å apart. There, at one mean-value k-point, away from Γ, VASP relaxed eight defect structures with PBEsol, and then, with r²SCAN, the best at each charge that the defect held. A relaxation stops, often at its first step in the second functional, once it is predicted to gain under 4 meV more in the first or 8 meV in the second, and that gain is counted. One that runs out of steps may have up to 50 meV left. The size correction (after Kumagai and Oba) uses a static permittivity of 18 to 28 by axis.", "Each charge's spin was chosen in PBEsol, at a k-point that splits degenerate levels, so a higher one may be the true one. Only its likeliest places were calculated, so a lower one may have been missed. Only the nearest neighbours are listed, so longer bonds may be left out.", "A shallow level's depth isn't the hybrid's own, since the model takes its mass and permittivity from the study in r²SCAN.", "The remaining notes are on the crystal's structure and ground state.", "The gap in r²SCAN is typically 20 to 30% too narrow, by our tests."], "caution": "Some of these results are doubtful; see the notes after them.", "structure": {"cell": {"a": 7.277, "b": 3.5, "c": 14.955}, "sites": [["In", "4c", 0.0999, 0.25, 0.0835], ["In", "4c", 0.1725, 0.25, 0.7395], ["Ti", "4c", 0.1088, 0.25, 0.4222], ["O", "4c", 0.2411, 0.25, 0.3195], ["O", "4c", 0.3464, 0.25, 0.4957], ["O", "4c", 0.3714, 0.25, 0.1487], ["O", "4c", 0.4264, 0.25, 0.9545], ["O", "4c", 0.4391, 0.25, 0.6756]], "relaxed_in": "r²SCAN", "starting_structure": "a calculated one from the Materials Project"}, "values": {"host_band_gap_eV": 4.51, "stable_charges": [4, 3, 2, 1, 0], "further_charges_may_be_stable": true, "transition_levels": [{"charges": "+4/+3", "above_valence_band_eV": 3.77, "below_conduction_band_eV": 0.74}, {"charges": "+3/+2", "above_valence_band_eV": null, "below_conduction_band_eV": null}, {"charges": "+2/+1", "above_valence_band_eV": null, "below_conduction_band_eV": null}, {"charges": "+1/0", "above_valence_band_eV": 4.51, "below_conduction_band_eV": 0.0, "kind": "shallow donor"}]}, "ground_state": {"method": "r²SCAN", "program": "our DFT code", "energy_above_hull_meV_per_atom": 0, "magnetic_order": "none"}, "notes_on_the_results": {"notes": ["VASP then ran DD-RSH-CAM on four of the defect's structures and on the perfect cell, with the atoms held. Those are the states that were stable in r²SCAN or might become so, and the hybrid hasn't tested any other charge. The valence-band top is the perfect cell's highest level, moved by r²SCAN's step from its k-point to the true top, and the gap of 4.5 eV is DD-RSH-CAM's by our DFT code. DD-RSH-CAM's share of exact exchange falls from 100% at short range to 20% at long range, which is the inverse of the crystal's electronic permittivity, and is half way between at 0.3 Å. Where a band edge is made of d levels whose shell isn't full, DD-RSH-CAM's gap can be far too wide: by 1 to 3 eV in the monoxides from MnO to NiO (Liu et al., 2020, J. Phys.: Condens. Matter 32, 015502). In our tests it is 0.7 eV too wide in TiO₂, whose shell is empty, and in LiCoO₂, whose cobalt has no moment, it is 6.5 eV where HSE06 gives 4.2. Our DFT code then ran each of VASP's DD-RSH-CAM supercells again, with its own PAW files, starting from VASP's spins, and sought no other spin. The hybrid's energies and forces, the potentials for its size corrections and the perfect cell's levels are all our DFT code's. VASP's runs give only the shapes and heights of the defect's orbitals, which decide whether a state counts, and the atoms' shares of the spin.", "A carrier that is widely spread in r²SCAN isn't shown to be localised in the hybrid. In so small a cell its exchange with itself and the size correction then make its level too deep, so that isn't settled.", "As the Fermi level rises through the gap, the defect's charge goes from +4 to +3, then +2, then +1, then 0. (+4/+3) lies 3.77 eV above the valence-band top and 0.74 eV below the conduction-band bottom. (+3/+2) isn't settled, and came out 4.24 eV above the valence-band top and 0.27 eV below the conduction-band bottom. (+2/+1) is shallow: no supercell had that charge, and a hydrogen-like model with a calculated band mass of 0.32 free-electron masses binds it by roughly 0.034 eV. (+1/0) is shallow: no supercell had that charge, and a hydrogen-like model with a calculated band mass of 0.32 free-electron masses binds it by under 0.01 eV. No negative state was found to be stable in the gap.", "Counting from the valence-band top, the study from r²SCAN's energies, in HSE06's gap of 3.7 eV, has (+4/+3) at 2.93 eV; (+3/+2) not settled; (+2/+1) not settled; (+1/0) not settled. That puts (+4/+3) 0.77 eV below HSE06's conduction-band bottom. That study's energy at a charge of +3 isn't plain r²SCAN's, whose self-interaction tends to spread a carrier. The trapped electron's energy is taken from its orbital, as calculated in the same structure without that carrier. Not all of that study's levels are settled. That study's figures are by VASP.", "At a charge of +4, it has 7 O at 1.92 to 2.19 Å. At a charge of +3, with one unpaired electron and 92% of the atoms' spin on one Ti, it has 7 O at 2.00 to 2.26 Å. At a charge of +2, it has 5 O at 1.92 to 2.11 Å.", "At a charge of +4, DD-RSH-CAM leaves a force of 0.8 eV/Å, net of any in the perfect cell, on an atom, so that state might gain up to some tenths of an eV by relaxing. With self-interaction taken out, the study in r²SCAN traps an electron 0.77 eV from the conduction-band bottom, at a charge of +3. Methods can differ by half an eV or more on such a carrier, even on one structure.", "Where Ti has a partly filled d or f shell, its levels are less sure, since its structures and spins are r²SCAN's, and a hybrid too can misplace such a shell. No run was made at a charge of +1 and 0, so a deeper state there isn't ruled out. No run was made at a negative charge, since the search stops where PBEsol shows no level of the defect's own for more electrons, so such a state isn't ruled out."]}, "run_times": {"this_property": ["Our DFT code, r²SCAN DFPT permittivity and Born charges with their ground state (32 atoms, 42 k-points, further k-points of its own for the field's response): 39 s on 16 vCPUs (AMD EPYC).", "Our DFT code, RPA@r²SCAN dielectric matrix at one q-point with its ground state (32 atoms, 4 k-points, 1,589 empty bands, 150 eV screening cutoff): 84 s on 16 vCPUs (AMD EPYC).", "Our DFT code, DD-RSH-CAM single point (32 atoms, 30 k-points): 3.2 min on 16 vCPUs (AMD EPYC).", "Our DFT code, DD-RSH-CAM's screened stand-in single point with band energies (32 atoms, 30 k-points, bands at 3 k-points): 5.2 min on 16 vCPUs (AMD EPYC).", "Our DFT code, r²SCAN single point (32 atoms, 30 k-points): 18 s on 4 vCPUs (AMD EPYC).", "Our DFT code, HSE06 single point with band energies (32 atoms, 30 k-points, bands at 3 k-points): 3.9 min on 16 vCPUs (AMD EPYC).", "Our DFT code, r²SCAN single point with band energies (32 atoms, 64 k-points, bands at 4 k-points): 13 s on 16 vCPUs (AMD EPYC).", "Our DFT code, r²SCAN DFPT Γ-point phonons, permittivity and Born charges with their ground state (32 atoms, 42 k-points, further k-points of its own for the field's response): 1.8 min on 16 vCPUs (AMD EPYC).", "pydefect, finite-size charge corrections, 21 runs: 2 to 6 s each on 4 vCPUs, summing to 58 s.", "pydefect, finite-size charge corrections, 4 runs: 4 to 5 s each on 16 vCPUs (AMD EPYC), summing to 18 s.", "Our DFT code, DD-RSH-CAM single point of a supercell, 5 runs (1 k-point): from 7.9 min (129 atoms) to 2.0 h (129 atoms, spin-polarised) on 4 vCPUs (Intel Xeon), summing to 3.8 h.", "Its runs, timed or not, include those on the perfect crystal, and the semilocal search for the defect's structures."]}}